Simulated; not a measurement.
{"formula": "As2Se2S", "space_group": "C2/m", "property": "Seebeck coefficient against doping and temperature", "of": {"carriers": "electrons"}, "method": {"name": "Boltzmann equation at a constant relaxation time, on r²SCAN's bands with spin–orbit coupling and without rVV10", "program": "The DFT code and BoltzTraP2 26.3.1", "known_error": "In our tests on 18 doped crystals with gaps under 1 eV in r²SCAN, it missed 76 measured coefficients by 24 μV/K in the median, and nine in ten by under 100. Our checks add no k-points between the lines that a note describes, so a value can occasionally be off by several times what they show, above all where many bands cross near an edge, as in a supercell."}, "notes": ["Each mass is that of one parabolic band with as many electrons and the same conductivity or Seebeck coefficient. Those are of the electrons alone, and count the undoped crystal's own among them.", "While one sign of carrier conducts, the coefficient depends on how the relaxation time changes with energy, and not on its length. The second set of values has scattering in proportion to the density of states, which in doped crystals missed measurements by more, nearly always falling short, and sometimes had the wrong sign.", "The highest power factor is sought among the dopings of 10¹⁷ to 10²¹ per cm³ that give the coefficient the carriers' own sign, and leave the Fermi level within 0.5 eV of the gap.", "Doping only moves the Fermi level in the static crystal's bands, which is crude at 10²¹ per cm³. Phonon drag and polarons are left out, and whether the crystal can be so doped or so heated isn't calculated."], "caution": "Some of these results are doubtful; see the notes after them.", "structure": {"cell": {"a": 13.73, "b": 3.672, "c": 9.455, "beta": 95.85}, "sites": [["As", "4i", 0.1076, 0, 0.4223], ["As", "4i", 0.2938, 0, 0.8689], ["Se", "4i", 0.2672, 0, 0.3302], ["Se", "4i", 0.4758, 0, 0.7204], ["S", "4i", 0.1431, 0, 0.9568]], "relaxed_in": "r²SCAN+rVV10", "starting_structure": "a calculated one, made by putting other elements into a structure from the Materials Project or the Crystallography Open Database and relaxing it with the learned potential PET-OMat"}, "values": {"net_doping_per_cm3": [1e+18, 1e+19, 1e+20, 1e+21], "seebeck_coefficient_microvolt_per_K": {"300 K": [-426, -235, -81, -27], "600 K": [-526, -332, -157, -58], "900 K": [-384, -393, -216, -89]}, "seebeck_coefficient_with_scattering_by_density_of_states_microvolt_per_K": {"300 K": [-368, -179, -36, -19], "600 K": [-458, -263, -87, -22], "900 K": [-427, -318, -135, -28]}, "seebeck_coefficient_by_axis_microvolt_per_K": {"best conducting": {"300 K": [-435, -244, -90, -27], "600 K": [-539, -345, -170, -54], "900 K": [-404, -405, -226, -79]}, "second": {"300 K": [-412, -219, -59, -30], "600 K": [-495, -300, -120, -73], "900 K": [-371, -358, -181, -114]}, "third": {"300 K": [null, null, null, null], "600 K": [null, null, null, -86], "900 K": [null, null, null, -151]}}, "conductivity_over_relaxation_time_1e18_per_ohm_m_s": {"300 K": [0.13, 1.3, 10, 55], "600 K": [0.11, 1.0, 8.9, 54], "900 K": [0.18, 0.86, 7.7, 52]}, "conductivity_over_relaxation_time_by_axis_1e18_per_ohm_m_s": {"best conducting": {"300 K": [0.24, 2.3, 21, 140], "600 K": [0.21, 2.0, 19, 130], "900 K": [0.36, 1.8, 17, 120]}, "second": {"300 K": [0.15, 1.4, 9.6, 23], "600 K": [0.1, 0.98, 7.3, 26], "900 K": [0.14, 0.7, 5.7, 29]}, "third": {"300 K": [null, null, null, null], "600 K": [null, null, null, 6.6], "900 K": [null, null, null, 8.0]}}, "undoped_seebeck_coefficient_microvolt_per_K": {"600 K": -359, "900 K": -269}, "undoped_seebeck_coefficient_with_scattering_by_density_of_states_microvolt_per_K": {"600 K": -599, "900 K": -417}, "undoped_seebeck_coefficient_by_axis_microvolt_per_K": {"best conducting": {"600 K": -363, "900 K": -294}, "second": {"600 K": -426, "900 K": -274}, "third": {"600 K": null, "900 K": null}}, "undoped_conductivity_over_relaxation_time_1e18_per_ohm_m_s": {"600 K": 0.0063, "900 K": 0.14}, "undoped_conductivity_over_relaxation_time_by_axis_1e18_per_ohm_m_s": {"best conducting": {"600 K": 0.012, "900 K": 0.28}, "second": {"600 K": 0.0056, "900 K": 0.11}, "third": {"600 K": null, "900 K": null}}, "undoped_carriers_of_each_sign_per_cm3": {"600 K": 4.4e+16, "900 K": 1.2e+18}, "fermi_level_above_the_conduction_band_bottom_eV": {"300 K": [-0.06, 0.0, 0.11, 0.36], "600 K": [-0.19, -0.07, 0.08, 0.35], "900 K": [-0.3, -0.17, 0.03, 0.33]}, "conductivity_mass_in_electron_masses": {"300 K": [0.21, 0.22, 0.27, 0.51], "600 K": [0.27, 0.27, 0.31, 0.52], "900 K": [0.33, 0.33, 0.37, 0.54]}, "seebeck_mass_in_electron_masses": {"300 K": [0.59, 0.6, 0.61, 0.9], "600 K": [0.65, 0.65, 0.71, 0.99], "900 K": [0.74, 0.75, 0.79, 1.1]}, "highest_power_factor_over_relaxation_time_1e10_W_per_m_K2_s": {"300 K": 8.5, "600 K": 23, "900 K": 44}, "doping_at_that_power_factor_per_cm3": {"300 K": 3e+19, "600 K": 3e+20, "900 K": 4e+20}, "seebeck_coefficient_at_that_power_factor_microvolt_per_K": {"300 K": -152, "600 K": -106, "900 K": -125}, "gap_of_these_bands_eV": 0.77}, "ground_state": {"method": "r²SCAN+rVV10", "program": "dft", "energy_above_hull_meV_per_atom": 36, "magnetic_order": "none"}, "notes_on_the_results": {"notes": ["The undoped crystal's own electrons and holes change the coefficient by 10 μV/K or more up to 10¹⁸ per cm³ at 900 K, and the second set's often at heavier doping and lower temperature too. Those values hang on the gap, and on giving electrons and holes the same relaxation time. r²SCAN usually makes a gap too narrow. HSE06 gives these bands a gap of 1.08 eV.", "The bands have a gap of 0.77 eV, against a gap of 0.79 eV without spin–orbit coupling.", "Within 0.3 eV of their bottom, the conduction bands have minima at a point near k = (0.35, 0, −0.46) (2 valleys), at the zone-boundary point k = (0, 0, 0.5) (one valley, 0.15 eV higher) and at the zone-boundary point k = (1, 0, −0.5) (one valley, 0.23 eV higher). Here k is in the reciprocal axes of the conventional cell. Valleys with a barrier of under 15 meV between them count as one. Where two bands cross, the interpolation can make the crossing look like a valley.", "The sums count the calculated bands' states within 1.2 eV of the band edges, with BoltzTraP2's limit on the Fermi function's argument (fd._FD_XMAX) set to 60. For the second set, our script finds the mean squared velocity at each energy in bins of 0.005 meV, on up to eight randomly shifted k-meshes.", "BoltzTraP2 interpolated the bands from 2,965 k-points that symmetry leaves distinct, and misses further points near the edges by about 1 meV. The crystal's lattice planes lie up to 9.4 Å apart, so each k-point near a band edge was put on a line of 16 across the zone, at right angles to those planes. As a check, the sums were repeated with lines of half as many, and with a Fourier series that is smoother from one line to the next, each time with other random shifts. That changes the given tables of Seebeck coefficients and conductivities by 5% or less, with a coefficient's size taken as at least 86 μV/K and at most 500. Any that it changes by over 5%, or doesn't give, is null, as is an axis's coefficient wherever its conductivity is. So is any mass or power factor that rests on one, or itself changes by over 10%, or whose best doping isn't settled.", "The undoped values hang on the gap, and the coefficient above all on the assumption that electrons and holes have the same relaxation time. At 600 K they hold only for a perfect crystal, since a real one's defects can outnumber so few carriers. At 300 K so few carriers cross the gap that they aren't given.", "The values without an axis are for grains of all orientations side by side. In so low a symmetry the axes are the conductivity's principal ones, which are found anew at each doping and temperature. It can conduct under 5% as well along the third as it does at best, so the coefficient there is of little use, and a few carriers of the other sign can set it.", "The remaining notes are on the crystal's structure and ground state.", "Another structure of this formula, one from our own calculations in space group P1, whose strongest bonds, judged by their lengths, form layers, lies 34 meV per atom below the crystal.", "At its size, the gap in r²SCAN+rVV10 is typically 20 to 40% too narrow, by our tests, and can be under half the real one."]}, "run_times": {"this_property": ["r²SCAN single point, 2 runs (10 atoms): 9 s (40 k-points) and 16 s (160 k-points) on 4 vCPUs (AMD EPYC).", "r²SCAN single point with band energies (10 atoms, 108 k-points, bands at 159 k-points): 14 s on 16 vCPUs (AMD EPYC).", "r²SCAN single point with band energies, 3 runs (10 atoms, 108 k-points): from 14 s (bands at 20 k-points) to 19 s (bands at 55 k-points) on 4 vCPUs (AMD EPYC), summing to 47 s.", "r²SCAN+SOC single point with band energies, 14 runs (10 atoms, 96 k-points): from 28 s (bands at 50 k-points) to 2.9 min (bands at 236 k-points) on 16 vCPUs, summing to 21 min.", "BoltzTraP2, band interpolation and Boltzmann transport, 2 runs (10 atoms, 9 bands): 3.1 min (1,898 irreducible k-points) and 4.2 min (2,965 irreducible k-points) on 16 vCPUs.", "BoltzTraP2, band interpolation and Boltzmann transport (10 atoms, 9 bands, 2,965 irreducible k-points): 2.3 min on 4 vCPUs (AMD EPYC).", "BoltzTraP2, band interpolation and search for valleys (10 atoms, 9 bands, 614 irreducible k-points): 32 s on 4 vCPUs (AMD EPYC).", "Together these used 7.8 vCPU-hours."]}}